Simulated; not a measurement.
{"step": "SiH3CH3* → CH3* + SiH3*", "covered_by": "CO*, 10 in the cell, or 8.6 a nm²", "face": "NiSi(111)", "about": "Part of a network of reactions for the thermal atomic layer deposition of NiSi on itself. The slab was cut from the crystal at rev-vdW-DF2's lattice (a = 5.156, b = 3.364, c = 5.600 Å), and is 8.2 Å thick, with its lowest 57% of atoms held and Ni and Si outermost. In rev-vdW-DF2 it had the lowest surface energy, by only 1 to 3%, of 39 endings of 9 low-index faces that aren't polar, each in its smallest cell, at chemical potentials midway between those of the film's equilibria with its two neighbouring solids. In rev-vdW-DF2's tests of this slab with Cl, CO and an adatom, a finer k-mesh than the energies' moved an energy of adsorption by up to 0.01 eV (0.8%), a wider cell (where the site was the same) by 0.009 eV (0.7%), and more held layers by 0.03 eV (2.3%), where the percentages are of those energies' mean size.", "method": "Plane-wave PAW DFT in our DFT code. rev-vdW-DF2 made the structures and vibrations, from starts that learned potentials proposed, and r²SCAN+rVV10, optB88-vdW and RPBE are single points on those structures. optB88-vdW is close kin to rev-vdW-DF2, so their agreement shows little. RPBE has no dispersion, so it binds large fragments too weakly, to the slab and to each other. A star marks what is adsorbed. Energies are electronic, with no zero-point energy unless they say so. PET-MAD ran with D3 dispersion. The slab is Ni42Si48, with its lowest 51 atoms held, in a cell of 1.16 nm² by 27.5 Å, with a dipole correction. Its k-mesh is 2×2 shifted for structures and 3×3 shifted for energies, which are extrapolated from a Gaussian smearing of 0.2 eV. Each energy had a search for lower electronic states. rev-vdW-DF2's also tested for a magnet, and the other methods have spin only where it found one. In a bond or a structure the slab's atoms are marked (s) and the layer's (l), and z is from the slab's highest atom under the layer alone. Atoms count as bonded within 1.22 times the sum of their covalent radii plus 0.1 Å, and hollows of different stacking aren't told apart. Wavenumbers are with the slab held still, so by the reduced mass the stretch of a bond to one of its atoms is too low, by up to about half where that atom is much the lighter. The layer is held still too, so the stretch of a heavy atom's bond to one of its light atoms can be several times too low. The layer's copies are spectators, and whatever the equation names is added to them. Every structure has that same count, which stay whole on the slab but are arranged anew, and its energy is taken against the layer alone, as its own search arranged it, which needn't be the lowest way. What is added can squeeze the spectators into the rest of a small cell, which can cost more than on a wide face at this coverage. Only a metal atom that is added, bare or in a complex, may bond to spectators, and not if one of its ligands is their like. Any other bond to one counts as another species, and so as another step. Whether such a layer would form, or last at a process's temperature, isn't tested here. Each reactant and product is at its lowest found, in a cell of its own with the whole layer. But SiH3CH3* was sought by landing the free molecule, so a lower form may lie behind a barrier. A path may pass through such a form, and the values still count from the given one.", "the_layer_alone_in_rev-vdW-DF2": {"copies_by_their_bonds": {"C to 1 Ni": 6, "C to 2 Si": 2, "C to 1 Ni and 3 Si; O to 1 Si": 2}, "it_rebuilds_the_face": "It moves atoms of the slab by up to about 0.8 Å."}, "search": "The learned potential PET-MAD began 18 scans and 40 guesses with the bonds half made, tried tops in 112 further arrangements of the spectators, and refined the lowest. A further search put DFT's top on the clean face among the spectators.", "known_errors": ["Against 15 barriers of small molecules on Ru, Rh, Ir and NiAl, derived from measurements (three are those of functionals that match molecular beams, one of them RPBE), the mean absolute error was 0.41 eV (46% of the mean size) in rev-vdW-DF2, 0.50 (55%) in r²SCAN+rVV10, 0.35 (39%) in optB88-vdW and 0.16 (18%) in RPBE. On average rev-vdW-DF2 put the 7 from the gas 0.56 eV (77%) too low, the 5 splittings on the surface 0.29 eV (31%) too low and the 3 recombinations 0.28 eV (22%) too high. In rev-vdW-DF2, 29 differences between them of over 0.2 eV (0.87 on average) were 58% off, and 86% had the right sign. So rev-vdW-DF2 missed our pass mark (0.2 eV and 25%, with differences under 50% off and 85% right in sign). RPBE met it. Trends between faces are barely tested. No measured case had a halogen, a precursor or a large ligand, or was on Mo or a silicide.", "That check is of clean faces. Among spectators only two values were checked, water's binding among O on Ru and CO's barrier to burning among O on Rh (with 0.44 of a layer, against the measured 0.5), and the mean absolute error was 0.18 eV (20% of the mean size) in rev-vdW-DF2, 0.33 (37%) in r²SCAN+rVV10, 0.18 (21%) in optB88-vdW and 0.27 (30%) in RPBE. These are too few for a pass.", "A lower arrangement may exist. A fragment that is no step's reactant has seldom had such a start.", "Of 161 random states and tops on covered faces, a search twice as long from another seed found one lower by over 0.1 eV for 29 (18%), by 1.12 eV at most, and only a higher one for 25. It found one for 1 of the 2 that had none.", "In 14 random cases with no spin in the narrower cells, VASP's r²SCAN+rVV10 gave the saddles' heights over their two ends within 0.008 eV of this program's on average (1.0% of their mean size), and 0.04 eV at worst."], "outcome": "Its barrier is unknown, which doesn't show that the step is slow. At the top that was found, a spectator had reacted or been pushed off, or an atom of the slab had left its site. That may mean that the layer leaves it no room or reacts with it, or only that the search failed.", "reaction_energy_eV": {"covered": {"rev-vdW-DF2": -0.44, "r²SCAN+rVV10": -0.37, "optB88-vdW": -0.37, "RPBE": -0.03, "range": "0.41 eV, 136% of their mean size (0.07 eV without RPBE)", "signs": "too near zero to tell"}, "clean": {"rev-vdW-DF2": -1.2, "r²SCAN+rVV10": -1.39, "optB88-vdW": -1.2, "RPBE": -1.14}}, "notes_on_the_results": {"doubts": ["SiH3CH3*, with the layer, moves an atom of the slab by about 0.9 Å, so it doesn't simply lie on the face as that was cut.", "CH3*, with the layer, moves an atom of the slab by about 0.79 Å, so it doesn't simply lie on the face as that was cut.", "SiH3*, with the layer, moves an atom of the slab by about 0.78 Å, so it doesn't simply lie on the face as that was cut."]}, "run_times": ["a search for a fragment's layers with the learned potential PET-MAD (132 atoms): 4,384 s on 16 vCPUs (AMD EPYC).", "anneals by molecular dynamics, and relaxations with a learned potential, and not DFT (110 atoms): 133 s on one shared H100.", "relaxations with a learned potential, and not DFT (110 atoms): 2 s on one shared H100.", "rev-vdW-DF2 relaxation of a slab in our DFT code, 4 runs (110 atoms): 96 to 243 s each on 16 vCPUs (AMD EPYC).", "rev-vdW-DF2 single point on a slab in our DFT code, with a search for lower electronic states, 4 runs (110 to 118 atoms): 45 to 1,058 s each on 16 vCPUs (AMD EPYC, Intel Xeon).", "a search for a fragment's poses with the learned potential PET-MAD (98 atoms): 425 s on 16 vCPUs (AMD EPYC).", "a search for a step's saddles with the learned potential PET-MAD, 3 runs (98 to 118 atoms): 2,072 to 5,429 s each on 16 vCPUs (AMD EPYC, Intel Xeon).", "a search for a fragment's poses among spectators with the learned potential PET-MAD (118 atoms): 690 s on 16 vCPUs (Intel Xeon).", "rev-vdW-DF2 search for a saddle and its ends in our DFT code, with the learned potential PET-MAD choosing the steps (118 atoms): 16,218 s on 16 vCPUs (Intel Xeon).", "r²SCAN+rVV10 single point on a slab in our DFT code, with a search for lower electronic states, 2 runs (110 to 118 atoms): 196 to 514 s each on 16 vCPUs (AMD EPYC, Intel Xeon).", "optB88-vdW single point on a slab in our DFT code, with a search for lower electronic states, 2 runs (110 to 118 atoms): 102 to 168 s each on 16 vCPUs (AMD EPYC, Intel Xeon).", "RPBE single point on a slab in our DFT code, with a search for lower electronic states, 2 runs (110 to 118 atoms): 78 to 96 s each on 16 vCPUs (Intel Xeon).", "rev-vdW-DF2 force constants of an adsorbate by finite differences in our DFT code, 2 runs (118 atoms): 444 to 517 s each on 16 vCPUs (AMD EPYC)."]}